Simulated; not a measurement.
{"formula": "Ni3(AsO4)2", "space_group": "Cmce", "property": "infrared spectrum", "method": {"name": "r²SCAN+U (U = 2.4 eV on Ni), from the harmonic vibrations at Γ and the Born charges, with those charges from Berry phases, and with the electronic permittivity in HSE06", "program": "dft", "known_error": "In our tests of r²SCAN on 200 measured infrared and Raman lines of 41 crystals, half of the frequencies were within 1.6% and nine in ten within 7%, soft ones worst, but no intensity was compared with a measurement; none of those tests was on a magnet."}, "notes": ["By symmetry, the optical modes are 10Ag + 8B1g + 7B2g + 11B3g, seen in Raman spectra alone; 12B1u + 11B2u + 8B3u, seen in infrared spectra alone; and 8Au, seen in neither.", "Only a few kinds of bond are examined in naming a mode's motion, so it may also stretch others.", "The magnetic order has less symmetry than the atoms, and the modes are averaged over its domains, so any splitting that it causes is left out.", "The lines are at their harmonic, transverse frequencies. Stability away from Γ wasn't calculated. Intensities are areas, averaged over directions and for a mole of the formula as it's written. A relative one has the largest as 100, and is null where symmetry forbids the line. Brackets give the direction of the field that is absorbed. Only the main shares of the kinetic energy are given.", "The remaining notes are on the crystal's structure and ground state.", "In our tests on oxides of divalent Mn or Ni, the gap in r²SCAN with a U was mostly too narrow, by up to 1.8 eV.", "r²SCAN+U can choose the wrong magnetic order, or give one to a crystal that really has none."], "caution": "Some of these results are doubtful; see the notes after them.", "values": {"infrared_active_lines": 31, "strongest_line_cm-1": 784, "its_intensity_km_per_mol": 1221, "total_intensity_km_per_mol": 7325, "highest_polar_longitudinal_frequency_cm-1": 901, "lines": [{"frequency_cm-1": 124, "symmetry": "Ag", "relative_intensity": null, "raman_active": true, "kinetic_energy": "Ni 49%, As 33%, O 17%"}, {"frequency_cm-1": 138, "symmetry": "B1g", "relative_intensity": null, "raman_active": true, "kinetic_energy": "Ni 50%, O 26%, As 24%"}, {"frequency_cm-1": 140, "symmetry": "Au", "relative_intensity": null, "raman_active": false, "kinetic_energy": "As 44%, Ni 36%, O 20%", "motion": "shifts AsO₄ groups"}, {"frequency_cm-1": 145, "symmetry": "B1u (∥ c)", "relative_intensity": 0, "raman_active": false, "kinetic_energy": "Ni 65%, O 26%"}, {"frequency_cm-1": 156, "symmetry": "B2g", "relative_intensity": null, "raman_active": true, "kinetic_energy": "As 46%, Ni 28%, O 25%", "motion": "shifts AsO₄ groups"}, {"frequency_cm-1": 156, "symmetry": "B1g", "relative_intensity": null, "raman_active": true, "kinetic_energy": "Ni 43%, As 34%, O 23%"}, {"frequency_cm-1": 157, "symmetry": "B3u (∥ a)", "relative_intensity": 0, "raman_active": false, "kinetic_energy": "Ni 87%"}, {"frequency_cm-1": 171, "symmetry": "B2u (∥ b)", "relative_intensity": 2, "raman_active": false, "kinetic_energy": "Ni 73%, O 22%"}, {"frequency_cm-1": 171, "symmetry": "B1u (∥ c)", "relative_intensity": 0, "raman_active": false, "kinetic_energy": "As 44%, Ni 34%, O 23%", "motion": "shifts AsO₄ groups"}, {"frequency_cm-1": 173, "symmetry": "Au", "relative_intensity": null, "raman_active": false, "kinetic_energy": "Ni 92%"}, {"frequency_cm-1": 179, "symmetry": "B1g", "relative_intensity": null, "raman_active": true, "kinetic_energy": "Ni 64%, O 31%"}, {"frequency_cm-1": 183, "symmetry": "B3g", "relative_intensity": null, "raman_active": true, "kinetic_energy": "As 45%, Ni 36%, O 19%", "motion": "shifts AsO₄ groups"}, {"frequency_cm-1": 189, "symmetry": "B2g", "relative_intensity": null, "raman_active": true, "kinetic_energy": "Ni 59%, O 28%"}, {"frequency_cm-1": 190, "symmetry": "B2u (∥ b)", "relative_intensity": 1, "raman_active": false, "kinetic_energy": "As 50%, Ni 27%, O 23%", "motion": "shifts AsO₄ groups"}, {"frequency_cm-1": 192, "symmetry": "B3g", "relative_intensity": null, "raman_active": true, "kinetic_energy": "As 52%, Ni 31%, O 17%", "motion": "shifts AsO₄ groups"}, {"frequency_cm-1": 200, "symmetry": "B3u (∥ a)", "relative_intensity": 1, "raman_active": false, "kinetic_energy": "Ni 76%, As 16%"}, {"frequency_cm-1": 210, "symmetry": "Ag", "relative_intensity": null, "raman_active": true, "kinetic_energy": "As 65%, O 32%", "motion": "shifts AsO₄ groups"}, {"frequency_cm-1": 216, "symmetry": "B1u (∥ c)", "relative_intensity": 2, "raman_active": false, "kinetic_energy": "Ni 72%, O 23%"}, {"frequency_cm-1": 227, "symmetry": "B2u (∥ b)", "relative_intensity": 4, "raman_active": false, "kinetic_energy": "Ni 60%, O 21%, As 19%"}, {"frequency_cm-1": 236, "symmetry": "B3g", "relative_intensity": null, "raman_active": true, "kinetic_energy": "O 54%, Ni 30%, As 16%"}, {"frequency_cm-1": 252, "symmetry": "B3g", "relative_intensity": null, "raman_active": true, "kinetic_energy": "Ni 41%, O 37%, As 22%"}, {"frequency_cm-1": 252, "symmetry": "Au", "relative_intensity": null, "raman_active": false, "kinetic_energy": "Ni 56%, O 27%, As 17%"}, {"frequency_cm-1": 255, "symmetry": "B3u (∥ a)", "relative_intensity": 24, "raman_active": false, "kinetic_energy": "Ni 56%, O 32%"}, {"frequency_cm-1": 269, "symmetry": "Ag", "relative_intensity": null, "raman_active": true, "kinetic_energy": "O 49%, As 35%, Ni 16%"}, {"frequency_cm-1": 272, "symmetry": "B1u (∥ c)", "relative_intensity": 7, "raman_active": false, "kinetic_energy": "Ni 44%, O 30%, As 26%"}, {"frequency_cm-1": 291, "symmetry": "B2u (∥ b)", "relative_intensity": 35, "raman_active": false, "kinetic_energy": "Ni 55%, O 36%"}, {"frequency_cm-1": 296, "symmetry": "B2g", "relative_intensity": null, "raman_active": true, "kinetic_energy": "O 81%", "motion": "turns AsO₄ groups"}, {"frequency_cm-1": 305, "symmetry": "B1u (∥ c)", "relative_intensity": 9, "raman_active": false, "kinetic_energy": "Ni 58%, O 39%"}, {"frequency_cm-1": 312, "symmetry": "B2u (∥ b)", "relative_intensity": 13, "raman_active": false, "kinetic_energy": "O 75%, As 17%", "motion": "bends AsO₄ groups"}, {"frequency_cm-1": 316, "symmetry": "B1g", "relative_intensity": null, "raman_active": true, "kinetic_energy": "O 90%", "motion": "turns AsO₄ groups"}, {"frequency_cm-1": 323, "symmetry": "B1u (∥ c)", "relative_intensity": 9, "raman_active": false, "kinetic_energy": "Ni 51%, O 31%, As 19%"}, {"frequency_cm-1": 323, "symmetry": "Ag", "relative_intensity": null, "raman_active": true, "kinetic_energy": "O 65%, Ni 25%"}, {"frequency_cm-1": 330, "symmetry": "B2g", "relative_intensity": null, "raman_active": true, "kinetic_energy": "O 98%", "motion": "turns AsO₄ groups"}, {"frequency_cm-1": 331, "symmetry": "Au", "relative_intensity": null, "raman_active": false, "kinetic_energy": "O 84%", "motion": "turns AsO₄ groups"}, {"frequency_cm-1": 332, "symmetry": "B1g", "relative_intensity": null, "raman_active": true, "kinetic_energy": "O 83%, Ni 17%", "motion": "stretches Ni–O"}, {"frequency_cm-1": 333, "symmetry": "B3g", "relative_intensity": null, "raman_active": true, "kinetic_energy": "Ni 49%, O 37%", "motion": "stretches Ni–O"}, {"frequency_cm-1": 335, "symmetry": "B3u (∥ a)", "relative_intensity": 0, "raman_active": false, "kinetic_energy": "O 78%", "motion": "turns AsO₄ groups"}, {"frequency_cm-1": 346, "symmetry": "Ag", "relative_intensity": null, "raman_active": true, "kinetic_energy": "O 94%", "motion": "bends AsO₄ groups"}, {"frequency_cm-1": 347, "symmetry": "B1u (∥ c)", "relative_intensity": 6, "raman_active": false, "kinetic_energy": "O 65%, Ni 21%"}, {"frequency_cm-1": 350, "symmetry": "B2u (∥ b)", "relative_intensity": 0, "raman_active": false, "kinetic_energy": "O 56%, Ni 26%, As 18%"}, {"frequency_cm-1": 357, "symmetry": "B3u (∥ a)", "relative_intensity": 5, "raman_active": false, "kinetic_energy": "O 91%", "motion": "stretches Ni–O"}, {"frequency_cm-1": 393, "symmetry": "Au", "relative_intensity": null, "raman_active": false, "kinetic_energy": "O 92%", "motion": "turns AsO₄ groups"}, {"frequency_cm-1": 405, "symmetry": "B3g", "relative_intensity": null, "raman_active": true, "kinetic_energy": "O 88%", "motion": "bends AsO₄ groups"}, {"frequency_cm-1": 411, "symmetry": "B1g", "relative_intensity": null, "raman_active": true, "kinetic_energy": "O 85%", "motion": "stretches Ni–O"}, {"frequency_cm-1": 429, "symmetry": "B3u (∥ a)", "relative_intensity": 0, "raman_active": false, "kinetic_energy": "O 92%", "motion": "stretches Ni–O"}, {"frequency_cm-1": 430, "symmetry": "B1u (∥ c)", "relative_intensity": 43, "raman_active": false, "kinetic_energy": "O 78%", "motion": "bends AsO₄ groups"}, {"frequency_cm-1": 459, "symmetry": "B3g", "relative_intensity": null, "raman_active": true, "kinetic_energy": "O 92%", "motion": "bends AsO₄ groups"}, {"frequency_cm-1": 461, "symmetry": "B2u (∥ b)", "relative_intensity": 3, "raman_active": false, "kinetic_energy": "O 90%", "motion": "bends AsO₄ groups"}, {"frequency_cm-1": 462, "symmetry": "Au", "relative_intensity": null, "raman_active": false, "kinetic_energy": "O 99%", "motion": "bends AsO₄ groups"}, {"frequency_cm-1": 473, "symmetry": "Ag", "relative_intensity": null, "raman_active": true, "kinetic_energy": "O 88%", "motion": "bends AsO₄ groups"}, {"frequency_cm-1": 474, "symmetry": "B3u (∥ a)", "relative_intensity": 58, "raman_active": false, "kinetic_energy": "O 78%", "motion": "bends AsO₄ groups"}, {"frequency_cm-1": 476, "symmetry": "B2g", "relative_intensity": null, "raman_active": true, "kinetic_energy": "O 95%", "motion": "bends AsO₄ groups"}, {"frequency_cm-1": 477, "symmetry": "B1g", "relative_intensity": null, "raman_active": true, "kinetic_energy": "O 82%", "motion": "bends AsO₄ groups"}, {"frequency_cm-1": 488, "symmetry": "B3g", "relative_intensity": null, "raman_active": true, "kinetic_energy": "O 90%", "motion": "bends AsO₄ groups"}, {"frequency_cm-1": 496, "symmetry": "B2u (∥ b)", "relative_intensity": 19, "raman_active": false, "kinetic_energy": "O 86%", "motion": "bends AsO₄ groups"}, {"frequency_cm-1": 497, "symmetry": "B1u (∥ c)", "relative_intensity": 6, "raman_active": false, "kinetic_energy": "O 93%", "motion": "bends AsO₄ groups"}, {"frequency_cm-1": 506, "symmetry": "Ag", "relative_intensity": null, "raman_active": true, "kinetic_energy": "O 92%", "motion": "bends AsO₄ groups"}, {"frequency_cm-1": 527, "symmetry": "Au", "relative_intensity": null, "raman_active": false, "kinetic_energy": "O 90%", "motion": "bends AsO₄ groups"}, {"frequency_cm-1": 533, "symmetry": "B2g", "relative_intensity": null, "raman_active": true, "kinetic_energy": "O 93%", "motion": "bends AsO₄ groups"}, {"frequency_cm-1": 653, "symmetry": "B1u (∥ c)", "relative_intensity": 59, "raman_active": false, "kinetic_energy": "O 86%", "motion": "stretches As–O antisymmetrically"}, {"frequency_cm-1": 655, "symmetry": "Ag", "relative_intensity": null, "raman_active": true, "kinetic_energy": "O 83%, As 17%", "motion": "stretches As–O antisymmetrically"}, {"frequency_cm-1": 660, "symmetry": "B2u (∥ b)", "relative_intensity": 89, "raman_active": false, "kinetic_energy": "O 86%", "motion": "stretches As–O antisymmetrically"}, {"frequency_cm-1": 688, "symmetry": "B3g", "relative_intensity": null, "raman_active": true, "kinetic_energy": "O 89%", "motion": "stretches As–O"}, {"frequency_cm-1": 780, "symmetry": "B1g", "relative_intensity": null, "raman_active": true, "kinetic_energy": "O 80%, As 20%", "motion": "stretches As–O antisymmetrically"}, {"frequency_cm-1": 784, "symmetry": "B3u (∥ a)", "relative_intensity": 100, "raman_active": false, "kinetic_energy": "O 80%, As 20%", "motion": "stretches As–O antisymmetrically"}, {"frequency_cm-1": 792, "symmetry": "B2g", "relative_intensity": null, "raman_active": true, "kinetic_energy": "O 79%, As 21%", "motion": "stretches As–O antisymmetrically"}, {"frequency_cm-1": 797, "symmetry": "Au", "relative_intensity": null, "raman_active": false, "kinetic_energy": "O 80%, As 20%", "motion": "stretches As–O antisymmetrically"}, {"frequency_cm-1": 798, "symmetry": "B1u (∥ c)", "relative_intensity": 56, "raman_active": false, "kinetic_energy": "O 88%", "motion": "stretches As–O"}, {"frequency_cm-1": 798, "symmetry": "Ag", "relative_intensity": null, "raman_active": true, "kinetic_energy": "O 85%", "motion": "stretches As–O antisymmetrically"}, {"frequency_cm-1": 811, "symmetry": "B3g", "relative_intensity": null, "raman_active": true, "kinetic_energy": "O 86%", "motion": "stretches As–O"}, {"frequency_cm-1": 812, "symmetry": "B1u (∥ c)", "relative_intensity": 5, "raman_active": false, "kinetic_energy": "O 91%", "motion": "stretches As–O"}, {"frequency_cm-1": 817, "symmetry": "B2u (∥ b)", "relative_intensity": 10, "raman_active": false, "kinetic_energy": "O 97%", "motion": "stretches As–O"}, {"frequency_cm-1": 824, "symmetry": "B3g", "relative_intensity": null, "raman_active": true, "kinetic_energy": "O 89%", "motion": "stretches As–O"}, {"frequency_cm-1": 827, "symmetry": "Ag", "relative_intensity": null, "raman_active": true, "kinetic_energy": "O 94%", "motion": "stretches As–O"}, {"frequency_cm-1": 854, "symmetry": "B2u (∥ b)", "relative_intensity": 34, "raman_active": false, "kinetic_energy": "O 82%, As 18%", "motion": "stretches As–O antisymmetrically"}]}, "structure": {"cell": {"a": 5.929, "b": 11.277, "c": 8.177}, "sites": [["Ni", "4a", 0, 0, 0], ["Ni", "8e", 0.25, 0.1332, 0.25], ["As", "8f", 0, 0.1241, 0.6156], ["O", "8f", 0, 0.0021, 0.7487], ["O", "8f", 0, 0.2468, 0.7338], ["O", "16g", 0.2362, 0.1207, 0.5001]], "relaxed_in": "r²SCAN+U (U = 2.4 eV on Ni)", "starting_structure": "a measured one from the Crystallography Open Database"}, "ground_state": {"method": "r²SCAN+U", "program": "dft", "energy_above_hull_meV_per_atom": 0, "magnetic_order": "ferrimagnetic", "kind_of_order_is_decided_in_this_method": false}, "notes_on_the_results": {"notes": ["The field's k-mesh was a little too coarse. So HSE06's response is corrected by half of the change that PBEsol+U shows from that mesh to a converged one, since HSE06's electronic permittivity changed by about that share in our tests. Uncorrected, the mean electronic permittivity is 3.79. In our tests HSE06's electronic permittivity was 5% below the measured one in MnO, and 7 to 25% below PBEsol+U's in four oxides.", "The second strongest line, at 660 cm⁻¹, is 89% as strong as the strongest, so a small error could make them change places.", "The Born charges, as means over directions and each element's atoms, are 2.25 for Ni, 3.82 for As and −1.80 for O. A line's dipole needn't follow from the mean Born charges, since their principal values run from 1.65 to 2.87 for Ni and from −2.91 to −1.04 for O.", "The remaining notes are on the crystal's structure and ground state.", "The magnetic order is undecided, since the lowest states are too close to rank with confidence."]}, "run_times": {"this_property": ["r²SCAN+U finite-difference Γ-point phonons with their ground state (26 atoms, 45 k-points, spin-polarised): 25 min on 16 vCPUs (AMD EPYC).", "r²SCAN+U single point with Berry-phase polarisation (26 atoms, 48 k-points, spin-polarised): 3.9 min on 4 vCPUs (AMD EPYC).", "r²SCAN+U single point with Berry-phase polarisation, 46 runs (26 atoms, 48 k-points, spin-polarised): 81 s to 2.5 min each on 16 vCPUs (AMD EPYC), summing to 89 min.", "HSE06 single point (26 atoms, 16 k-points, spin-polarised): 67 s on 16 vCPUs (AMD EPYC).", "HSE06 DFPT permittivity and Born charges with their ground state (26 atoms, 16 k-points, spin-polarised): 30 min on 32 vCPUs (AMD EPYC).", "PBEsol+U single point (26 atoms, 45 k-points, spin-polarised): 32 s on 4 vCPUs (AMD EPYC).", "PBEsol+U single point (26 atoms, 160 k-points, spin-polarised): 30 s on 16 vCPUs (AMD EPYC).", "PBEsol+U single point with band energies, 2 runs (26 atoms, 160 k-points, spin-polarised): 39 s (bands at 20 k-points) and 56 s (bands at 82 k-points) on 16 vCPUs (AMD EPYC).", "PBEsol+U DFPT permittivity and Born charges with their ground state, 2 runs (26 atoms, spin-polarised): 2.5 min (16 k-points) and 10 min (72 k-points, 288-point k-mesh for the field's response in a reduced basis) on 16 vCPUs (AMD EPYC).", "Together these used 51 vCPU-hours."]}}